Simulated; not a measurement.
{"formula": "C12H13ClN2OS", "space_group": "P-1", "property": "relaxed structure and formation energy", "method": {"name": "r²SCAN+rVV10", "program": "dft", "known_error": "On molecular and organic crystals with hydrogen in our tests, none with a Hubbard U, it put 14 formation energies 0.1 eV per atom below their measured enthalpies, and made volumes 5% too small, on average. Its competing phases and elements may have used any of our builds. Put on one zero, their energies agreed within 0.13 meV per atom in nine of ten, but about one magnetic run in fifty ended in another state."}, "notes": ["The hull is built from a list of measured and predicted phases of these elements, in the same method. Most of those were relaxed by a learned potential and then loosely by DFT, which in a few left the potential's cell as it was.", "The formation energy leaves out zero-point energy, which matters with so much hydrogen, and in our tests those of compounds rich in N–H bonds lay 0.06 to 0.19 eV per atom below their measured enthalpies.", "The cohesive energy is relative to free atoms, and not to free molecules.", "An organic compound can lie far above the hull and still keep, since its bonds change only over high barriers.", "The groups are judged by their atoms' distances, and leave out bonds to metals.", "A label such as C1 counts that element's sites, in the structure's order.", "The formation energy is relative to graphite, H₂ molecules, O₂ molecules, N₂ molecules, orthorhombic S₈ and Cl₂ molecules.", "Our list of phases has no other structure of this formula, so none was compared.", "In a crystal of molecules, the gap in r²SCAN+rVV10 was typically 35 to 45% narrower than by G₀W₀ in our tests."], "values": {"formation_energy_eV_per_atom": -0.133, "energy_above_hull_meV_per_atom": 217, "cohesive_energy_eV_per_atom": 4.79, "band_gap_eV": 3.32, "gap_is_direct": false, "least_direct_gap_eV": 3.34, "density_g_per_cm3": 1.51, "volume_Å3_per_atom": 9.86, "magnetic_order": "none", "covalent_groups_of_non_metals_per_formula_unit": {"C12H13ClN2OS": 1}, "dimensions_of_bonding": 0, "is_polar": false, "nearest_neighbours_Å": {"H–N": 1.03, "C–H": 1.08, "C–O": 1.22, "C–N": 1.32, "C–C": 1.39, "C–S": 1.68, "C–Cl": 1.74}, "neighbours": {"C1, C2, C3 and C8": "1 H at 1.08 Å and 2 C at 1.39 Å (C–C–C 119 to 121°)", "C4 and C5": "2 H at 1.09 Å (109° apart) and 2 C at 1.52 to 1.53 Å (C–C–C 102 to 103°)", "C6 and C9": "2 H at 1.09 Å (108 to 109° apart), 1 N at 1.47 to 1.48 Å and 1 C at 1.52 to 1.53 Å (N–C–C 102 to 104°)", "C7": "3 C (2 at 1.39 and 1 at 1.50 Å)", "C10": "1 O at 1.22 Å, 1 N at 1.38 Å and 1 C at 1.50 Å", "C11": "2 C at 1.39 Å (121° apart) and 1 Cl at 1.74 Å", "C12": "2 N at 1.32 and 1.40 Å (117° apart) and 1 S at 1.68 Å", "H1, H2, H3, H4, H5, H6, H7, H8, H9, H10, H11 and H12": "1 C at 1.08 to 1.09 Å", "H13": "1 N at 1.03 Å, facing 1 S at 2.34 Å (N–H···S 167°)", "O": "1 C at 1.22 Å", "N1": "3 C (1 at 1.32, 1 at 1.47 and 1 at 1.48 Å)", "N2": "1 H at 1.03 Å and 2 C at 1.38 and 1.40 Å (C–N–C 125°)", "S": "1 C at 1.68 Å", "Cl": "1 C at 1.74 Å"}, "lowest_mixture_of_other_formulas": [{"formula": "C", "share_of_atoms": 0.375}, {"formula": "NH4Cl", "space_group": "P-43m", "share_of_atoms": 0.2, "formation_energy_eV_per_atom": -0.706, "structure_is_from": "the Materials Project"}, {"formula": "(NH4)2S", "space_group": "Fm-3m", "share_of_atoms": 0.138, "formation_energy_eV_per_atom": -0.377, "structure_is_from": "OQMD"}, {"formula": "CH4", "space_group": "I-43m", "share_of_atoms": 0.125, "formation_energy_eV_per_atom": -0.258, "structure_is_from": "the Materials Project"}, {"formula": "H2O", "space_group": "R-3", "share_of_atoms": 0.1, "formation_energy_eV_per_atom": -1.067, "structure_is_from": "the Materials Project"}, {"formula": "(NH4)2S5", "space_group": "P2_1/c", "share_of_atoms": 0.062, "formation_energy_eV_per_atom": -0.3, "structure_is_from": "the Materials Project"}], "energy_above_that_mixture_meV_per_atom": 217}, "structure": {"cell": {"a": 7.151, "b": 9.858, "c": 9.876, "alpha": 66.52, "beta": 68.83, "gamma": 87.48}, "sites": [["C", "2i", 0.0409, 0.4475, 0.2229], ["C", "2i", 0.0467, 0.6444, 0.8192], ["C", "2i", 0.073, 0.5212, 0.6478], ["C", "2i", 0.0832, 0.9214, 0.3434], ["C", "2i", 0.1176, 0.8993, 0.1917], ["C", "2i", 0.2263, 0.0498, 0.0599], ["C", "2i", 0.2492, 0.7028, 0.7354], ["C", "2i", 0.2723, 0.5846, 0.5576], ["C", "2i", 0.2828, 0.0064, 0.3013], ["C", "2i", 0.3388, 0.7868, 0.7988], ["C", "2i", 0.3596, 0.6733, 0.6035], ["C", "2i", 0.4285, 0.2434, 0.061], ["H", "2i", 0.0221, 0.1282, 0.8173], ["H", "2i", 0.0397, 0.334, 0.0773], ["H", "2i", 0.0065, 0.4467, 0.617], ["H", "2i", 0.0393, 0.0095, 0.6379], ["H", "2i", 0.0485, 0.8178, 0.45], ["H", "2i", 0.1196, 0.1271, 0.0277], ["H", "2i", 0.1968, 0.4964, 0.1546], ["H", "2i", 0.2147, 0.8113, 0.1853], ["H", "2i", 0.2762, 0.0709, 0.3702], ["H", "2i", 0.3325, 0.0438, 0.9514], ["H", "2i", 0.3603, 0.5652, 0.4532], ["H", "2i", 0.4008, 0.9329, 0.3107], ["H", "2i", 0.5197, 0.3969, 0.1248], ["O", "2i", 0.282, 0.9027, 0.8071], ["N", "2i", 0.3323, 0.1074, 0.1329], ["N", "2i", 0.4803, 0.7136, 0.8563], ["S", "2i", 0.4375, 0.3666, 0.8812], ["Cl", "2i", 0.3898, 0.2506, 0.5079]], "relaxed_in": "r²SCAN+rVV10", "before_relaxation": {"source": "a measured one from the Crystallography Open Database", "space_group": "P-1", "cell": {"a": 7.299, "b": 10.039, "c": 10.096, "alpha": 67.03, "beta": 69.32, "gamma": 88.43}, "sites": [["C", "2i", 0.0311, 0.4432, 0.2267], ["C", "2i", 0.0573, 0.6424, 0.8182], ["C", "2i", 0.0768, 0.5289, 0.6462], ["C", "2i", 0.0872, 0.9269, 0.3337], ["C", "2i", 0.1226, 0.9073, 0.185], ["C", "2i", 0.2289, 0.0538, 0.0592], ["C", "2i", 0.254, 0.7001, 0.738], ["C", "2i", 0.2706, 0.5898, 0.5612], ["C", "2i", 0.2788, 0.0141, 0.2962], ["C", "2i", 0.345, 0.7826, 0.8004], ["C", "2i", 0.3583, 0.6735, 0.6082], ["C", "2i", 0.4279, 0.2444, 0.0614], ["H", "2i", 0.0012, 0.1153, 0.822], ["H", "2i", 0.0163, 0.3385, 0.0964], ["H", "2i", 0.0184, 0.4687, 0.6178], ["H", "2i", 0.0243, 0.0199, 0.6433], ["H", "2i", 0.064, 0.8336, 0.4209], ["H", "2i", 0.136, 0.1176, 0.0277], ["H", "2i", 0.1633, 0.482, 0.1713], ["H", "2i", 0.2037, 0.8301, 0.1788], ["H", "2i", 0.2596, 0.0687, 0.3599], ["H", "2i", 0.3227, 0.0427, 0.9694], ["H", "2i", 0.3418, 0.5746, 0.4728], ["H", "2i", 0.3797, 0.9512, 0.3107], ["H", "2i", 0.4843, 0.3642, 0.1592], ["O", "2i", 0.2925, 0.896, 0.8071], ["N", "2i", 0.3313, 0.1124, 0.1317], ["N", "2i", 0.4818, 0.7126, 0.8567], ["S", "2i", 0.4426, 0.3636, 0.8856], ["Cl", "2i", 0.3968, 0.25, 0.5016]]}}, "measured": ["Measured at an unlisted temperature: a = 7.299 Å, b = 10.039 Å, c = 10.096 Å, α = 67.03°, β = 69.32° and γ = 88.43° (Emen et al., Acta Crystallographica E, 2003; COD 2202894). The relaxed volume is 6.4% smaller. In the measured cell, the relaxed fractional coordinates put every atom but H within 0.11 Å of its measured place, and every H within 0.39 Å. A measured place of H is often rough, above all where it was found with X-rays, which hardly see H and put it too near the atom that it is bonded to."], "notes_on_the_results": {"notes": ["DFT reaches this structure both by itself and after a learned potential has taken the relaxation's first steps. No distortion of lower symmetry was looked for, except any that an order of spins or orbitals brings, so the crystal may be unstable against one.", "Its volume ends 6% smaller than in the measured structure from which it began. The calculation leaves out thermal and zero-point expansion.", "The strongest bonds, judged by their lengths, form separate C₁₂H₁₃ON₂SCl groups, and the shortest contact between those is H–H at 2.16 Å. Between atoms other than H it is C–O at 3.26 Å.", "No moments survive from a start with parallel spins.", "The band gap is indirect, from Γ to the zone-boundary point k = (0, 0.5, 0.5). The least direct gap lies at the zone-boundary point k = (0, 0.5, 0.5). Here k is in the reciprocal axes of the conventional cell."]}, "run_times": {"relaxation_and_ground_state": ["The learned potential PET-MAD, first guess at the structure, which DFT may not use (60 atoms): 29 s on 4 vCPUs (Intel Xeon).", "r²SCAN+rVV10 single point, 2 runs (60 atoms, spin-polarised): 17 s (18 k-points) and 17 s (24 k-points) on 16 vCPUs (AMD EPYC).", "r²SCAN+rVV10 relaxation, 4 runs (60 atoms): from 17 s (12 k-points, 6 steps) to 34 s (18 k-points, 14 steps) on 16 vCPUs (AMD EPYC), summing to 1.8 min.", "r²SCAN+rVV10 single point with band energies, 2 runs (60 atoms, 24 k-points): 14 s (bands at 31 k-points) and 32 s (bands at 106 k-points) on 16 vCPUs (AMD EPYC).", "Together these used 51 vCPU-minutes."]}}